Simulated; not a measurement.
{"formula": "Rh4Ga3Sn", "space_group": "I4/mmm", "property": "Bader charges", "method": {"name": "r²SCAN, with Bader's analysis of the density", "program": "our DFT code", "known_error": "In our tests on over 100 crystals, our DFT code's and VASP's mean charges of an element differed by 0.01 e in the median, and by about 0.3 e at most, in perchlorates, where our DFT code's match a calculation with all the electrons."}, "notes": ["Sites are numbered by element in the order of the structure's list, and are given only where an element's atoms differ by 0.05 e or more.", "A Bader charge is not an oxidation state: in a salt it's usually smaller, and in an alloy it also counts how the atoms share the space.", "Our own script averages the atoms' charges, and gives any maximum of the density on a bond between two like atoms of a non-metal or metalloid to those atoms.", "Electrons between the atoms, as in an electride, count as an atom's unless the density has a maximum there.", "The values leave out spin–orbit coupling."], "structure": {"cell": {"a": 4.176, "c": 13.224}, "sites": [["Rh", "8g", 0, 0.5, 0.1318], ["Ga", "2a", 0, 0, 0], ["Ga", "4e", 0, 0, 0.2481], ["Sn", "2b", 0, 0, 0.5]], "relaxed_in": "r²SCAN", "starting_structure": "a calculated one from the Alexandria database"}, "values": {"mean_charges_e": {"Rh": -0.66, "Ga": 0.62, "Sn": 0.76}, "charges_of_unlike_sites_e": {"Ga1": 0.56, "Ga2": 0.65}, "mean_basin_volumes_Å3": {"Rh": 16.6, "Ga": 11.3, "Sn": 14.8}}, "ground_state": {"method": "r²SCAN", "program": "our DFT code", "energy_above_hull_meV_per_atom": 71, "magnetic_order": "none"}, "run_times": {"this_property": ["Our DFT code, r²SCAN single point with Bader charges (8 atoms, 800 k-points): 19 s on 4 vCPUs (AMD EPYC)."]}}